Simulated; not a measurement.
{"formula": "PNH2F2", "space_group": "P2_1/c", "property": "refractive index and optical absorption", "method": {"name": "r²SCAN+rVV10 by independent particles, moved to HSE06's gap, without excitons, local fields, phonons or spin–orbit coupling", "program": "dft", "known_error": "In our tests on three crystals of molecules or rare-gas atoms the refractive index was 6 to 9% too high, partly because their relaxed cells are denser than the measured ones."}, "notes": ["The onsets rest on HSE06's gap, which is too narrow in such crystals, and leave out excitons, which lower a real edge and so take back much of that error, or reverse it. In our two tests, that gap lay 0.3 and 0.4 eV above the measured edge of absorption.", "Coordinates of k are in the reciprocal axes of the conventional cell.", "The remaining notes are on the crystal's structure and ground state.", "In a crystal of molecules, the gap in r²SCAN+rVV10 was typically 35 to 45% narrower than by G₀W₀ in our tests."], "values": {"refractive_index_at_long_wavelengths": 1.58, "electronic_permittivity": 2.51, "refractive_index_at_589_nm": 1.6, "refractive_index_at_589_nm_by_polarisation": {"along b": 1.57, "at 14° from c": 1.57, "at 11° from a": 1.67}, "birefringence_at_long_wavelengths": 0.082, "birefringence_at_589_nm": 0.093, "abbe_number": 41, "onset_of_direct_absorption_at_1_per_μm_eV": 5.84, "onset_above_band_gap_eV": 0.06, "onset_of_direct_absorption_at_10_per_μm_eV": 5.92, "direct_absorption_at_589_nm_per_μm": 0, "efficiency_of_an_ideal_solar_cell_0.5_μm_thick_by_direct_absorption_percent": 0.0}, "structure": {"cell": {"a": 5.133, "b": 12.223, "c": 4.73, "beta": 114.42}, "sites": [["P", "4e", 0.221, 0.0848, 0.3621], ["N", "4e", 0.0659, 0.6629, 0.2647], ["H", "4e", 0.0817, 0.7265, 0.4116], ["H", "4e", 0.255, 0.6243, 0.3178], ["F", "4e", 0.3055, 0.0846, 0.0665], ["F", "4e", 0.4551, 0.1755, 0.5447]], "relaxed_in": "r²SCAN+rVV10", "starting_structure": "a measured one from the Crystallography Open Database"}, "ground_state": {"method": "r²SCAN+rVV10", "program": "dft", "energy_above_hull_meV_per_atom": 130, "magnetic_order": "none"}, "notes_on_the_results": {"notes": ["Every transition is moved up by 1.00 eV, which makes the least direct gap 5.84 eV, as in HSE06. The band gap in HSE06 is 5.78 eV, and without phonons nothing is absorbed between the two.", "The transition across r²SCAN+rVV10's least direct gap, at a point near k = (0.07, 0, −0.5), is allowed: its Kane energy 2|p|²/m is 1.47 eV, as a mean over polarisations.", "Some polarisation reaches 1 per μm at 5.84 eV, and at 6.29 eV all of them do, a spread of 0.45 eV. The first polarisation lies along a and the last perpendicular to the ab plane, 87° apart.", "Up to 13 eV, the mean ε₂, smoothed by 0.1 eV, has peaks of 1.7 at 6.5 eV, 3.2 at 7.6 eV and 1.5 at 10.9 eV.", "The remaining notes are on the crystal's structure and ground state.", "Its volume ends 9% smaller than in the measured structure from which it began. The calculation leaves out thermal and zero-point expansion."]}, "run_times": {"this_property": ["HSE06 single point with band energies (24 atoms, 20 k-points, bands at 6 k-points): 12 s on 16 vCPUs (AMD EPYC).", "r²SCAN+rVV10 single point with independent-particle optics (24 atoms, 72 k-points, 115 bands, k·p interpolation between the k-points): 14 s on 16 vCPUs (AMD EPYC).", "r²SCAN+rVV10 single point with independent-particle optics (24 atoms, 72 k-points, 1 k-point for the optics, 42 empty bands): 21 s on 16 vCPUs (Intel Xeon).", "Together these used 13 vCPU-minutes."]}}